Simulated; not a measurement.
{"formula": "CaAsP", "space_group": "Pm", "property": "lattice thermal conductivity", "of": {"temperature_K": 600}, "method": {"name": "the phonons' Boltzmann equation with three-phonon, four-phonon and isotope scattering but none by electrons, and wave-like tunnelling between branches, on forces from r²SCAN", "program": "The DFT code, phono3py 4.13 and FourPhonon 1.3, with our own scripts for the force constants", "known_error": "In our test of r²SCAN near 300 K on 44 crystals that are bonded in three dimensions, it lay typically 13% above single crystals' measured values and 50% above polycrystals', and one in ten was off by a factor of 2. None of those was a metal or a magnet, or held hydrogen."}, "notes": ["The crystal is taken as perfectly ordered, and any mixing of its elements on one kind of site, as in a solid solution, would usually lower the conductivity, and greatly if their masses differ widely.", "The conductivity is a mean over directions, for the perfect lattice as it is at 0 K, whether or not that survives to this temperature.", "The force constants were fitted to the forces in 244 randomly displaced supercells, without the long-range forces of Born charges, which need a gap.", "In r²SCAN the crystal has no gap, or one of under 0.1 eV. Heat that electrons carry, which is most of a good metal's, is left out, and so is their scattering of phonons. In our test, InAs, InSb and black phosphorus, whose calculated gaps are under 0.1 eV, came within 13% of their measured conductivities. Cu, TiC and θ-TaN came within 15% of the lattice's part in published calculations that have that scattering, but W was 4 times as high. Al was about 2 to 3.5 times as high as published even without it. TiN, HfN, TaC and NbC, which were checked for their high values, were 4 to 9 times as high as published lattice parts.", "The strongest bonds set the cubic forces' share, which says little of a loosely held atom.", "The carriers' medians are weighted by the heat that each mode carries, and that of the free path needn't be the product of the other two. These medians follow whichever modes still carry the heat, so more scattering can raise them.", "The carriers' speed along a direction is only its part that way, and the figures that name no direction are of the mean.", "Branches are counted from the lowest at each wavevector.", "The phonons' mesh has 1,995 wavevectors, and a listed mode's share of the heat is that of all its equivalent wavevectors together. The modes nearest Γ also stand for the longer waves that the mesh misses, so their shares, and those of the lowest frequencies, depend on the mesh.", "Tunnelling between branches is in the conductivity, and is left out of the shares of the heat and of the medians.", "An element's sites are numbered in the order in which the structure lists them.", "The heat capacity and the diffusivity too are the vibrations' alone.", "The supercells' electrons are smeared by 0.2 eV, which weakens any anomaly that comes from the Fermi surface.", "Wavevectors q are in the reciprocal axes of the conventional cell."], "caution": "The crystal's structure or ground state is in some doubt; see the notes after the results.", "structure": {"cell": {"a": 4.365, "b": 3.616, "c": 8.351, "beta": 97.73}, "sites": [["Ca", "1a", 0, 0, 0], ["Ca", "1b", 0.2301, 0.5, 0.4541], ["As", "1a", 0.4483, 0, 0.7438], ["As", "1a", 0.6808, 0, 0.3155], ["P", "1b", 0.5426, 0.5, 0.1294], ["P", "1b", 0.7865, 0.5, 0.7059]], "relaxed_in": "r²SCAN", "starting_structure": "a calculated one from the Alexandria database"}, "values": {"conductivity_W_per_m_K": 2.1, "conductivity_by_axis_W_per_m_K": {"a": 1.4, "b": 3.6, "c": 1.3}, "principal_conductivities_W_per_m_K": [1.2, 1.5, 3.6], "isotopically_pure_conductivity_W_per_m_K": 2.1, "conductivity_in_100_nm_grains_W_per_m_K": 1.7, "conductivity_by_axis_within_one_100_nm_grain_W_per_m_K": {"a": 1.1, "b": 3.0, "c": 0.95}, "frequency_below_which_heat_is_carried_in_100_nm_grains_cm-1": {"50%": 74, "90%": 163}, "percent_of_heat_by_the_lowest_three_branches_in_100_nm_grains": 66, "lattice_thermal_diffusivity_mm2_per_s": 1.1, "isochoric_heat_capacity_MJ_per_m3_K": 1.87, "heat_carriers": {"median_free_path_nm": 11, "median_speed_km_per_s": 2.6, "median_lifetime_ps": 3.7, "percent_of_heat_capacity_that_carries_half_the_heat": 1.2}, "heat_carriers_along_the_best_direction": {"median_speed_km_per_s": 2.2, "median_lifetime_ps": 2.5, "percent_of_heat_capacity_that_carries_half_the_heat": 1.6}, "heat_carriers_along_the_worst_direction": {"median_speed_km_per_s": 1.9, "median_lifetime_ps": 6.8, "percent_of_heat_capacity_that_carries_half_the_heat": 0.26}, "frequency_below_which_heat_is_carried_cm-1": {"50%": 60, "90%": 144}, "percent_of_heat_by_frequency_cm-1": {"0 to 20": 7, "20 to 40": 24, "40 to 60": 19, "60 to 80": 14, "80 to 100": 11, "100 to 120": 10, "120 to 140": 5, "140 to 160": 3, "160 to 180": 2, "180 to 200": 1, "over 200": 4}, "percent_of_heat_by_branch": {"1": 22, "2": 21, "3": 30, "4": 6, "5": 6, "6": 4, "7 to 18": 11}, "modes_that_carry_the_most_heat": [{"branch": 3, "at": "q = (0, 1/19, 0)", "equivalent_wavevectors": 2, "frequency_cm-1": 30, "speed_km_per_s": 6.0, "lifetime_ps": 44, "percent_of_heat": 4.5}, {"branch": 3, "at": "q = (1/15, 0, 0)", "equivalent_wavevectors": 2, "frequency_cm-1": 25, "speed_km_per_s": 4.8, "lifetime_ps": 39, "percent_of_heat": 2.7}, {"branch": 3, "at": "q = (0, 0, 1/7)", "equivalent_wavevectors": 2, "frequency_cm-1": 27, "speed_km_per_s": 4.6, "lifetime_ps": 34, "percent_of_heat": 2.5}, {"branch": 3, "at": "q = (0, 1/19, 1/7)", "equivalent_wavevectors": 4, "frequency_cm-1": 42, "speed_km_per_s": 5.5, "lifetime_ps": 11, "percent_of_heat": 1.7}, {"branch": 3, "at": "q = (1/15, 1/19, 0)", "equivalent_wavevectors": 4, "frequency_cm-1": 40, "speed_km_per_s": 5.6, "lifetime_ps": 10, "percent_of_heat": 1.7}, {"branch": 1, "at": "q = (1/15, 0, −1/7)", "equivalent_wavevectors": 2, "frequency_cm-1": 19, "speed_km_per_s": 2.6, "lifetime_ps": 64, "percent_of_heat": 1.3}, {"branch": 1, "at": "q = (0, 1/19, 0)", "equivalent_wavevectors": 2, "frequency_cm-1": 16, "speed_km_per_s": 3.4, "lifetime_ps": 38, "percent_of_heat": 1.2}, {"branch": 3, "at": "q = (0, 2/19, 0)", "equivalent_wavevectors": 2, "frequency_cm-1": 59, "speed_km_per_s": 5.7, "lifetime_ps": 16, "percent_of_heat": 1.1}], "heat_capacity_weighted_anharmonic_linewidth_percent_of_frequency": 3.7, "cubic_forces_at_classical_thermal_displacements_percent_of_harmonic": 28, "four_phonon_percent_of_heat_carrying_phonons_scattering": 9, "tunnelling_percent_of_conductivity": 8}, "ground_state": {"method": "r²SCAN", "program": "dft", "energy_above_hull_meV_per_atom": 83, "magnetic_order": "none"}, "notes_on_the_results": {"notes": ["The direction of the lowest principal value lies 27° from the normal to a and b.", "The conductivity would be 10% higher without four-phonon scattering, and 1% lower in the relaxation-time approximation.", "Our own correction for the longest sound waves, which phono3py's mesh samples poorly, gives 10% of the conductivity.", "The grains' walls are taken to scatter every phonon. The conductivity in grains includes 0.18 W/(m K) of tunnelling, which was calculated again with the walls' scattering added to the modes' widths. The values by axis within one grain include tunnelling.", "Tunnelling isn't calculated again for the mean values without four-phonon scattering and with one isotope of each element, but is held at 0.18 W/(m K).", "By the fitted force constants, the lowest optical mode at Γ is 89 cm⁻¹, moving the atoms mostly along a, with 68% of its kinetic energy on As (41% on As2 and 27% on As1), 19% on Ca (13% on Ca2) and 12% on P; and the lowest mode of the waves that double the cell, at q = (0, 0, 1/2), is 47 cm⁻¹, moving the atoms mostly along a, with 54% of its kinetic energy on As (42% on As1 and 12% on As2), 26% on Ca (14% on Ca2 and 12% on Ca1) and 20% on P (17% on P2). A mode can be low because its atoms are heavy, so these shares needn't show which atom is held most loosely.", "A separate calculation of its harmonic spectrum, by frozen waves, found no imaginary mode at its own wavevectors.", "The remaining notes are on the crystal's structure and ground state.", "The ground state's bands, in r²SCAN, touch or overlap only slightly, and that functional can close a real gap."]}, "run_times": {"this_property": ["Drawing of randomly displaced supercells: 2 s on 4 vCPUs (AMD EPYC).", "r²SCAN single point, 242 runs: from 5 s (18 atoms, 45 k-points) to 46 s (30 atoms, 42 k-points) on 16 vCPUs, summing to 64 min.", "r²SCAN single point, 6 runs (18 atoms, 42 k-points): 23 to 27 s each on 4 vCPUs (Intel Xeon), summing to 2.4 min.", "phono3py and FourPhonon, phonon Boltzmann transport with three-phonon scattering and randomly sampled four-phonon processes, after a fit of force constants to given forces (6 atoms, 1,995 three-phonon q-points): 5.5 min on 16 vCPUs (AMD EPYC).", "Together these used 19 vCPU-hours."]}}